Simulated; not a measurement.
{"formula": "Sc2InSn3", "space_group": "I4_1/amd", "property": "electric field gradients and quadrupole couplings", "method": {"name": "r²SCAN", "program": "dft", "known_error": "In our tests on 74 crystals, 83 quadrupole couplings of various elements lay typically 10% from the measured ones, and within 25% four times in five, though small ones can be far off."}, "notes": ["The gradients are for atoms at rest. Vzz is the tensor's principal value of largest size. A coupling is the size of eQVzz/h, for the isotope's tabulated quadrupole moment Q (Stone, IAEA, INDC(NDS)-0833, 2021). A site's number counts its element's sites in the structure's order.", "Spin–orbit coupling is left out, which can move the gradients at and beside In and Sn. In our tests it moved some heavy elements' by next to nothing, and Bi's in Bi₂Se₃ by over half."], "caution": "Some of these results are doubtful; see the notes after them.", "structure": {"origin_choice": 2, "cell": {"a": 4.231, "c": 31.146}, "sites": [["Sc", "8e", 0, 0.25, 0.2036], ["In", "4a", 0, 0.75, 0.125], ["Sn", "4b", 0, 0.25, 0.375], ["Sn", "8e", 0, 0.25, 0.0343]], "relaxed_in": "r²SCAN", "starting_structure": "a calculated one, made by putting other elements into a structure from the Materials Project or the Crystallography Open Database and relaxing it with the learned potential PET-OMat"}, "values": {"sites": {"Sc": {"Vzz_1e21_V_per_m2": 0.16, "asymmetry": 0.02, "isotope": "45Sc", "quadrupole_coupling_size_MHz": 0.858, "highest_NQR_line_MHz": 0.184}, "In": {"Vzz_1e21_V_per_m2": 1.23, "asymmetry": 0.0, "Vzz_axis": "along c", "isotope": "115In", "quadrupole_coupling_size_MHz": 22.9, "highest_NQR_line_MHz": 3.82}, "Sn1": {"Vzz_1e21_V_per_m2": -5.19, "asymmetry": 0.0}, "Sn2": {"Vzz_1e21_V_per_m2": 19.6, "asymmetry": 0.57}}}, "ground_state": {"method": "r²SCAN", "program": "dft", "energy_above_hull_meV_per_atom": 0, "magnetic_order": "none"}, "notes_on_the_results": {"notes": ["By Löwdin's projections, In's p orbital along the axis of Vzz holds 0.77 electrons, and the two across it 0.68 each on average. These counts move charge from anions to cations, so they compare only between sites with like neighbours, and to about 0.03 electron. In our tests an imbalance of under 0.2 electron followed the gradient poorly.", "At Sc, Sn1 and Sn2, a coarser mesh of k-points may change the gradient by up to a quarter, or by 0.04 × 10²¹ V/m² where it is small."]}, "run_times": {"this_property": ["r²SCAN single point with electric field gradients (12 atoms, 675 k-points): 12 s on 16 vCPUs (AMD EPYC).", "r²SCAN single point with electric field gradients (12 atoms, 324 k-points): 23 s on 4 vCPUs (AMD EPYC).", "r²SCAN single point (12 atoms, 324 k-points): 32 s on 4 vCPUs (AMD EPYC).", "Together these used 6.9 vCPU-minutes."]}}